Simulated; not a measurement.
{"formula": "Mg2Hf3Zn2", "space_group": "Cmmm", "property": "orbital make-up of the electronic states", "method": {"name": "r²SCAN, with Löwdin's projections of the states", "program": "our DFT code", "known_error": "In our tests on 61 crystals, our DFT code and VASP agreed within 0.05 eV on a centre and 1 point on a share nine times in ten, but another choice of orbitals often changes a share by 10 to 60% of itself, and typically moves a centre by 0.1 eV, or by 0.3 for an early metal's d and 0.7 for a metal's p."}, "notes": ["Our DFT code projects the states on free atoms' orbitals, made orthogonal by Löwdin's method, and our own script averages over energy, so counts and shares are approximate.", "A shell's centre is the mean energy of the middle 80% of its filled states, over all its element's atoms, and its marks are the means around their 10% and 90% points. Its count includes its share of the bonds, so a formally empty shell has one too.", "In our tests against measurement (in arXiv:1505.05245 and arXiv:2007.11150), r²SCAN put the d states of Zn and Cd 1.6 to 3.2 eV too high.", "Energies are from the Fermi level, and states are counted down to −17 eV. A shell may have gaps between its marks, so its centre is a mean and needn't be a level. Weight in a distant band can pull a mark far out, and the centre too.", "Densities of states are of both spins, and are converged to about 5%, except beside narrow peaks and in dips. Those at the Fermi level are averaged over about 0.1 eV, so beside a steep edge they take in its tail.", "The rest of the states lies in shells that aren't named, such as most elements' outer s, or in no orbital, as between the atoms. Most metals' empty p shells aren't projected on, so their neighbours' counts and shares take in part of that weight.", "These states are calculated without spin–orbit coupling, which would split Hf 5d."], "structure": {"cell": {"a": 3.099, "b": 29.315, "c": 3.111}, "sites": [["Mg", "4i", 0, 0.2029, 0], ["Hf", "2c", 0.5, 0, 0.5], ["Hf", "4i", 0, 0.0767, 0], ["Zn", "4j", 0, 0.3577, 0.5]], "relaxed_in": "r²SCAN", "starting_structure": "a calculated one from the Alexandria database"}, "values": {"filled_shells": {"Hf 5d": {"electrons_per_atom": 3.2, "centre_eV": -1.67, "lower_mark_eV": -3.9, "upper_mark_eV": -0.3}, "Zn 3d": {"electrons_per_atom": 10.0, "centre_eV": -7.51, "lower_mark_eV": -7.7, "upper_mark_eV": -7.3}}, "states_at_the_fermi_level_per_eV_per_atom": 0.62, "mean_states_per_eV_per_atom_in_ranges_from_the_fermi_level": {"−1.5 to 0 eV": 0.68, "−0.3 to 0 eV": 0.63, "0 to 0.3 eV": 0.47, "0 to 1.5 eV": 0.61}, "shares_at_the_fermi_level_percent": {"Hf 5d": 61, "the rest": 38}, "states_at_the_fermi_level_per_eV_per_atom_of_its_element": {"Hf 5d": 0.89, "Zn 3d": 0.008}}, "ground_state": {"method": "r²SCAN", "program": "our DFT code", "energy_above_hull_meV_per_atom": 104, "magnetic_order": "none"}, "notes_on_the_results": {"notes": ["Within 1.5 eV of the Fermi level the density of states, per eV and atom and averaged over about 0.1 eV, is highest (0.84) at −0.75 eV. Within 1.5 eV of the Fermi level it is lowest (0.43) at +0.25 eV."]}, "run_times": {"this_property": ["Our DFT code, r²SCAN single point with density of states (7 atoms, 1,584 k-points, 21×21×21 k-mesh for the density of states): 70 s on 16 vCPUs (AMD EPYC)."]}}